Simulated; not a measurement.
{"material": "amorphous SiO₂/largely crystalline HfO₂ with an oxide layer of 50% Ba and 50% Po", "family": "dipole layers between amorphous silica and largely crystalline hafnia", "design": {"dopant": "Ba", "codopant": "Po", "share": 50}, "added_cations_1e14_per_cm2": {"Ba": 3.63, "Po": 3.63}, "method": "Learned potentials made this structure. NEP89 quenched the two films, and PET-MAD relaxed them, and then, with every mass set to 25 u, melted the middle of the stack at 5000 K, held it at 3200 K for 4.5 ps, cooled it to 1400 K in 9 ps and then to 100 K, and relaxed it. r²SCAN at 500 eV (PAW, Γ point, dipole correction) then relaxed it for up to 12 steps, towards 0.12 eV/Å. Atoms tagged 0 stayed where the potentials put them, and those tagged 2 moved as one body. The undoped stacks' and crystalline oxides' values were calculated beforehand in the DFT code, with the same PAW files. A threshold shift is the vacuum step of a blank, which is the same stack with a layer of HfO₂, less this stack's.", "check_against_measurements": "This method missed its check: for six elements, differences between mean shifts were 0.32 V off, where 0.25 was allowed and predicting no change gives 0.44. That supports a large change's direction, and not its size. The other quantities are unchecked. No measured shift was compared for Ba. No measured shift was compared for Po.", "limits": "There is no silicon channel, gate metal or fixed charge, and the layer was put at the interface by hand. The potentials have no explicit long-range electrostatics. PET-MAD's energies favour large dipoles more than r²SCAN's do, so it probably exaggerates differences between layers. The slab's free faces can set its gap. The melt's height is fixed by an assumed volume for each oxide, which the added thickness mostly repeats.", "note": "This is one small glass. Its step scatters from glass to glass by 0.6 to 1.2 V, depending on the layer, so only the mean of many is a prediction. A state's shares are as the DFT code divides it among the atoms, and another division would give other shares.", "zero_of_the_shifts": "The blank only adds HfO₂ to HfO₂, which should shift nothing, yet its vacuum step lies 0.26 ± 0.05 V from that of the stack with no layer, for an unknown cause. So the zero of these shifts is unsure by about that much, and those from the blank were mostly more negative than the measured ones.", "threshold_shift_of_all_cells_V": {"mean": -1.152, "standard_error": 0.073, "cells": 127, "mean_from_the_stack_with_no_layer": -0.888}, "r2SCAN": {"vacuum_step_hafnia_less_silica_eV": -0.484, "slab_gap_eV": 3.248, "highest_filled_state_shares": {"O": 0.95, "Si": 0.0, "Hf": 0.05, "Ba": 0.0, "Po": 0.0}, "lowest_empty_state_shares": {"O": 0.5, "Si": 0.03, "Hf": 0.02, "Ba": 0.01, "Po": 0.44}, "threshold_shift_V": -0.312, "largest_force_left_eV_per_angstrom": 0.145, "dopants": {"Ba": {"effective_coordination_number": 5.55, "oxygen_bond_angstrom": 2.71, "share_of_its_oxygens_on_Si": 0.42, "share_of_its_oxygens_on_Hf": 0.42}, "Po": {"effective_coordination_number": 3.4, "oxygen_bond_angstrom": 2.046, "share_of_its_oxygens_on_Si": 0.31, "share_of_its_oxygens_on_Hf": 0.38}}, "Si_O_Si_bridges": 43, "oxygens_on_one_Si": 10, "O_O_bonds": 0}, "structure_from_the_learned_potentials": {"cell_angstrom": [10.5, 10.5, 30.0], "elements": "O Si O O Si O O O Si O O O Si Si O O Si O O Si Si Si O O O O O O O Si Si O O Si O Si Si O Si O O O O O O O Si O O Si O Si O Si O Si O O O Si O O O Si O O Si Si O O O O O O Hf O O Hf O Hf O Hf O O Hf O O O O O O Hf O O Hf Hf O O Hf O Hf O O O O O O Hf Hf Hf O Hf O Hf Hf O Hf O O O O Hf O O O Hf Hf O O Hf O O O Hf O O Hf O O O Hf O O O O O O Ba O O Ba O O O O O Po Ba Po O Ba Po Po O", "tags": "11101001111001111000000001101101110011010000100011111010011010010000101122212222121121212211212111112211211111222112112211221221122212111222122111111111111111111111", "positions_angstrom": [[0.076, 7.807, 12.851], [9.817, 9.121, 12.291], [5.98, 6.186, 9.318], [5.727, 4.44, 7.507], [2.684, 8.071, 11.048], [9.86, 3.636, 6.107], [4.069, 10.345, 7.846], [7.413, 8.057, 10.634], [1.64, 7.341, 16.21], [6.954, 3.928, 9.956], [2.345, 9.642, 11.243], [3.89, 1.062, 5.504], [5.192, 7.603, 6.292], [5.92, 1.127, 11.33], [8.583, 5.962, 12.681], [3.334, 5.64, 9.252], [1.657, 5.877, 9.378], [2.062, 2.992, 5.856], [9.553, 6.292, 6.265], [6.739, 4.906, 8.665], [4.602, 10.347, 6.301], [10.162, 10.208, 6.733], [0.714, 2.523, 8.044], [4.682, 3.587, 5.419], [3.867, 2.398, 7.762], [8.293, 9.094, 12.891], [1.738, 8.894, 15.805], [0.279, 1.008, 5.936], [8.948, 2.331, 9.35], [8.52, 8.654, 9.585], [3.622, 2.554, 6.142], [1.548, 7.316, 10.206], [4.861, 1.856, 12.227], [6.926, 8.71, 12.04], [6.201, 0.14, 6.468], [4.479, 6.776, 9.135], [1.255, 6.763, 13.211], [0.536, 1.163, 10.438], [4.22, 1.172, 8.788], [3.011, 1.274, 9.867], [7.399, 4.626, 5.531], [4.439, 8.884, 5.594], [8.222, 4.952, 7.978], [5.248, 6.187, 5.497], [5.558, 1.204, 9.688], [1.017, 6.368, 7.973], [5.783, 4.693, 5.915], [9.318, 7.638, 8.601], [1.191, 4.569, 10.072], [9.668, 4.762, 12.737], [2.649, 7.305, 12.514], [1.996, 0.73, 11.017], [1.345, 1.782, 14.863], [8.778, 4.847, 6.432], [6.046, 10.036, 11.791], [7.301, 9.563, 6.971], [8.658, 9.953, 6.192], [2.12, 1.575, 12.358], [0.147, 10.265, 13.04], [10.303, 7.266, 7.357], [7.437, 1.783, 11.419], [10.142, 0.188, 8.287], [4.367, 7.405, 7.662], [8.13, 2.982, 10.576], [7.586, 9.566, 8.574], [0.325, 8.695, 6.703], [10.347, 1.604, 9.055], [0.586, 2.57, 6.428], [9.202, 3.742, 11.548], [6.732, 8.081, 6.568], [9.627, 9.249, 10.669], [4.138, 7.855, 10.328], [8.744, 9.506, 22.566], [5.244, 6.784, 22.766], [1.745, 8.258, 24.151], [1.712, 5.404, 18.963], [3.486, 1.862, 24.575], [10.491, 0.421, 23.045], [5.237, 4.254, 22.569], [10.491, 5.67, 23.052], [7.037, 5.434, 20.84], [5.246, 8.257, 24.156], [1.701, 0.257, 19.04], [8.717, 5.394, 18.811], [6.992, 0.42, 23.052], [6.899, 8.148, 20.417], [6.99, 1.859, 24.58], [10.472, 2.924, 20.656], [10.494, 9.553, 24.518], [1.742, 6.783, 22.763], [6.771, 5.103, 14.862], [8.71, 4.103, 20.43], [1.741, 1.534, 22.759], [4.962, 8.044, 18.503], [8.738, 3.006, 24.156], [1.739, 9.309, 20.455], [5.277, 0.221, 18.984], [3.511, 2.905, 20.564], [6.96, 1.479, 19.432], [8.576, 2.68, 18.879], [1.738, 3.005, 24.152], [6.997, 9.553, 24.528], [8.831, 7.948, 18.822], [7.002, 0.135, 20.946], [3.494, 7.113, 24.575], [0.714, 5.338, 12.602], [3.516, 0.173, 20.876], [5.257, 4.103, 20.395], [10.445, 1.466, 19.284], [3.378, 6.683, 19.159], [10.491, 1.858, 24.576], [3.492, 5.67, 23.05], [8.743, 6.784, 22.764], [0.017, 6.757, 19.115], [3.557, 1.447, 19.136], [8.741, 1.536, 22.763], [1.74, 4.082, 20.459], [3.552, 8.121, 20.638], [3.496, 9.556, 24.527], [10.495, 7.111, 24.58], [10.437, 0.156, 20.915], [8.754, 9.252, 20.419], [5.249, 9.504, 22.57], [5.242, 1.532, 22.766], [6.968, 2.903, 20.832], [8.745, 8.257, 24.153], [6.991, 5.669, 23.054], [10.444, 5.433, 20.864], [3.474, 5.413, 20.879], [3.491, 0.42, 23.049], [6.982, 4.302, 24.53], [1.748, 9.505, 22.566], [8.732, 0.178, 18.923], [5.238, 3.008, 24.155], [0.255, 6.982, 17.007], [1.726, 7.948, 18.969], [5.192, 9.298, 20.412], [8.733, 4.256, 22.572], [6.996, 7.11, 24.581], [1.739, 4.254, 22.569], [7.095, 6.694, 18.995], [10.484, 4.302, 24.526], [3.487, 4.305, 24.527], [7.014, 7.178, 16.95], [8.961, 1.246, 14.919], [1.55, 6.495, 14.766], [9.644, 3.984, 14.16], [9.834, 9.694, 16.459], [5.278, 9.694, 15.911], [0.026, 1.761, 17.207], [3.373, 0.15, 14.348], [3.195, 1.655, 16.982], [10.479, 8.155, 20.69], [1.733, 2.752, 18.842], [6.227, 7.631, 13.065], [2.997, 6.78, 16.993], [7.671, 6.74, 14.356], [8.203, 3.422, 16.264], [10.261, 1.783, 13.521], [5.379, 2.692, 18.84], [3.213, 3.758, 11.422], [1.634, 2.864, 16.663], [5.08, 7.824, 16.429], [5.256, 5.547, 18.937]]}, "structure_after_r2SCAN": {"cell_angstrom": [10.5, 10.5, 30.0], "elements": "O Si O O Si O O O Si O O O Si Si O O Si O O Si Si Si O O O O O O O Si Si O O Si O Si Si O Si O O O O O O O Si O O Si O Si O Si O Si O O O Si O O O Si O O Si Si O O O O O O Hf O O Hf O Hf O Hf O O Hf O O O O O O Hf O O Hf Hf O O Hf O Hf O O O O O O Hf Hf Hf O Hf O Hf Hf O Hf O O O O Hf O O O Hf Hf O O Hf O O O Hf O O Hf O O O Hf O O O O O O Ba O O Ba O O O O O Po Ba Po O Ba Po Po O", "tags": "11101001111001111000000001101101110011010000100011111010011010010000101122212222121121212211212111112211211111222112112211221221122212111222122111111111111111111111", "positions_angstrom": [[0.088, 7.864, 12.602], [9.776, 9.187, 12.223], [5.985, 6.19, 9.312], [5.727, 4.44, 7.507], [2.694, 8.09, 11.043], [9.86, 3.636, 6.107], [4.069, 10.345, 7.846], [7.39, 8.04, 10.652], [1.385, 7.716, 15.994], [6.882, 3.887, 9.915], [2.378, 9.665, 11.298], [3.89, 1.062, 5.504], [5.192, 7.603, 6.292], [5.927, 1.149, 11.333], [8.483, 6.108, 12.864], [3.329, 5.647, 9.244], [1.66, 5.922, 9.38], [2.062, 2.992, 5.856], [9.553, 6.292, 6.265], [6.739, 4.906, 8.665], [4.602, 10.347, 6.301], [10.162, 10.208, 6.733], [0.714, 2.523, 8.044], [4.682, 3.587, 5.419], [3.867, 2.398, 7.762], [8.285, 9.105, 12.879], [1.745, 9.222, 15.508], [0.279, 1.008, 5.936], [8.96, 2.351, 9.372], [8.485, 8.638, 9.583], [3.622, 2.554, 6.142], [1.576, 7.405, 10.12], [4.9, 1.913, 12.254], [6.911, 8.73, 12.058], [6.201, 0.14, 6.468], [4.479, 6.776, 9.135], [1.156, 6.791, 13.109], [0.538, 1.149, 10.426], [4.22, 1.172, 8.788], [3.014, 1.257, 9.857], [7.399, 4.626, 5.531], [4.439, 8.884, 5.594], [8.222, 4.952, 7.978], [5.248, 6.187, 5.497], [5.554, 1.237, 9.696], [1.017, 6.368, 7.973], [5.783, 4.693, 5.915], [9.318, 7.638, 8.601], [1.186, 4.639, 10.119], [9.482, 4.862, 12.78], [2.611, 7.194, 12.434], [2.0, 0.747, 11.017], [0.944, 1.981, 14.752], [8.778, 4.847, 6.432], [6.057, 10.064, 11.744], [7.301, 9.563, 6.971], [8.658, 9.953, 6.192], [2.096, 1.7, 12.285], [0.108, 10.351, 12.936], [10.303, 7.266, 7.357], [7.445, 1.816, 11.43], [10.142, 0.188, 8.287], [4.367, 7.405, 7.662], [8.094, 3.02, 10.554], [7.586, 9.566, 8.574], [0.325, 8.695, 6.703], [10.347, 1.604, 9.055], [0.586, 2.57, 6.428], [9.05, 3.918, 11.506], [6.732, 8.081, 6.568], [9.546, 9.344, 10.613], [4.154, 7.86, 10.33], [8.159, 10.287, 22.251], [4.659, 7.564, 22.45], [1.16, 9.038, 23.836], [1.14, 6.176, 18.727], [2.901, 2.643, 24.26], [9.906, 1.202, 22.73], [4.652, 5.035, 22.254], [9.906, 6.451, 22.737], [6.478, 6.208, 20.526], [4.662, 9.038, 23.841], [1.075, 0.99, 18.657], [8.191, 6.187, 18.558], [6.407, 1.2, 22.737], [6.355, 8.912, 20.111], [6.405, 2.64, 24.265], [9.891, 3.685, 20.359], [9.909, 10.334, 24.203], [1.157, 7.564, 22.448], [6.518, 5.218, 14.806], [8.144, 4.868, 20.13], [1.156, 2.314, 22.444], [4.503, 8.79, 18.206], [8.153, 3.787, 23.841], [1.175, 10.078, 20.122], [4.695, 0.988, 18.674], [2.9, 3.669, 20.238], [6.379, 2.265, 19.158], [7.998, 3.443, 18.583], [1.154, 3.786, 23.837], [6.412, 10.334, 24.213], [8.28, 8.72, 18.451], [6.42, 0.896, 20.633], [2.909, 7.894, 24.26], [0.564, 5.335, 12.656], [2.91, 0.946, 20.537], [4.668, 4.856, 20.111], [9.828, 2.246, 18.973], [2.847, 7.409, 18.903], [9.906, 2.639, 24.261], [2.907, 6.451, 22.735], [8.158, 7.565, 22.449], [-0.54, 7.486, 18.83], [2.984, 2.218, 18.82], [8.156, 2.317, 22.448], [1.148, 4.822, 20.161], [2.996, 8.907, 20.326], [2.911, 10.336, 24.212], [9.91, 7.892, 24.264], [9.859, 0.93, 20.582], [8.182, 10.018, 20.084], [4.664, 10.285, 22.255], [4.657, 2.313, 22.451], [6.39, 3.675, 20.55], [8.16, 9.038, 23.838], [6.406, 6.45, 22.738], [9.864, 6.202, 20.567], [2.906, 6.158, 20.592], [2.906, 1.2, 22.734], [6.397, 5.082, 24.215], [1.163, 10.285, 22.25], [8.138, 0.951, 18.607], [4.653, 3.788, 23.84], [-0.112, 7.591, 16.668], [1.186, 8.726, 18.613], [4.638, 10.072, 20.106], [8.148, 5.037, 22.257], [6.411, 7.89, 24.266], [1.154, 5.035, 22.254], [6.544, 7.416, 18.739], [9.899, 5.082, 24.211], [2.902, 5.085, 24.212], [6.404, 7.648, 16.574], [8.652, 1.174, 14.51], [1.342, 6.685, 14.69], [9.407, 3.922, 14.104], [9.924, 10.247, 16.368], [5.276, 10.385, 15.737], [-0.622, 2.461, 16.858], [3.228, 0.739, 14.359], [2.692, 2.38, 16.699], [9.915, 8.919, 20.347], [1.104, 3.518, 18.462], [6.154, 7.746, 13.138], [2.664, 7.169, 16.849], [7.471, 6.856, 14.528], [7.447, 3.044, 15.742], [10.029, 1.839, 13.283], [4.785, 3.457, 18.563], [3.238, 3.826, 11.389], [1.041, 3.456, 16.297], [4.634, 8.59, 16.165], [4.704, 6.308, 18.701]]}, "run_times": ["melt and quench of 2 cells with the learned potential PET-MAD, 64 runs (164 atoms): 2,503 to 6,316 s each on 4 vCPUs (AMD EPYC, Intel Xeon).", "r²SCAN relaxation, 127 runs (164 atoms): 469 to 2,619 s each on 16 vCPUs (AMD EPYC, Intel Xeon).", "HSE06 single point, 4 runs (164 atoms): 750 to 1,124 s each on 16 vCPUs (AMD EPYC, Intel Xeon)."]}